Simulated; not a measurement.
{"formula": "CaFe4Sb12", "space_group": "Im-3", "property": "a calculation that gave no result", "of": "relaxed structure and ground state", "method": {"name": "OFR2", "program": "VASP 6.6.1", "in_general": "The crystal is relaxed with density functional theory in VASP, a plane-wave PAW code, using OFR2, a meta-GGA functional that takes the density's Laplacian in place of the orbitals' kinetic energy, with spin. DFT starts from a learned potential's guess (PET-MAD or PET-OMat) where that lies near the starting structure, and from the starting structure too where the guess goes far. A few collinear magnetic orders are tried wherever a moment survives, and the relaxation keeps the starting symmetry unless such an order lowers it. All this is at 0 K, for perfectly ordered crystals, without zero-point energy, spin–orbit coupling, a Hubbard U or long-range dispersion forces. VASP gives the energies, forces and stresses, and our own optimiser moves the atoms and the cell, with the stress corrected for the finite cutoff. In our tests 14 of 17 magnets with up to four atoms gave a result, for 4 to 38 core-hours each, and most larger ones hadn't after three hours on 16 CPUs. Its stress missed its energy's slope by enough to move the volumes of elemental H, Mn and Fe by 4 to 5%, and its forces on Zr were noisy by up to 0.08 eV/Å. Two elements that it doesn't take here converged in it to energies that seem too low by over 0.1 eV per atom, and a compound could do the same."}, "notes": ["Its times may leave out other runs that it had begun."], "structure": {"relaxed_in": null, "starting_structure": "a calculated one from the Materials Project", "before_relaxation": {"space_group": "Im-3", "cell": {"a": 9.159}, "sites": [["Ca", "2a", 0, 0, 0], ["Fe", "8c", 0.25, 0.25, 0.25], ["Sb", "24g", 0, 0.1606, 0.3349]]}}, "notes_on_the_results": {"notes": ["The electrons did not reach self-consistency."]}, "run_times": {"this_calculation": ["VASP, OFR2 single point (17 atoms, 3×3×3 k-mesh, spin-polarised, light settings): 9.9 min on 4 vCPUs (Intel Xeon).", "The learned potential PET-OMat, finite-difference Hessian to precondition DFT's relaxation (17 atoms): 10 s on 4 vCPUs (AMD EPYC).", "VASP, OFR2 relaxation, with its SCF unconverged, 2 runs (17 atoms, 4×4×4 k-mesh, spin-polarised): 2.5 to 4.9 h each on 16 vCPUs.", "VASP, check of an input that wasn't run, unfinished: 2 s on 16 vCPUs (AMD EPYC).", "Together these used 118 vCPU-hours."]}}